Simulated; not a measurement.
{"formula": "Ba2PdBi6", "space_group": "P-3m1", "property": "electric field gradients and quadrupole couplings", "method": {"name": "r²SCAN+rVV10", "program": "our DFT code", "known_error": "In our tests on 74 crystals, 83 quadrupole couplings of various elements lay typically 10% from the measured ones, and within 25% four times in five, though small ones can be far off."}, "notes": ["The gradients are for atoms at rest. Vzz is the tensor's principal value of largest size. A coupling is the size of eQVzz/h, for the isotope's tabulated quadrupole moment Q (Stone, IAEA, INDC(NDS)-0833, 2021, and for Bi arXiv:2503.19488). The gradients are calculated with harder PAW data than usual, which can change the gradients at elements other than Bi by about a tenth.", "Spin–orbit coupling is left out, which can move the gradients at and beside Bi. In our tests it moved some heavy elements' by next to nothing, and Bi's in Bi₂Se₃ by over half.", "The gradient at Pd is what is left of large parts that cancel. In our repeats of gradients over 0.3 × 10²¹ V/m² that passed our other checks, our DFT code's and VASP's sizes differed by over a quarter at 3 of 36 sites of Pd and 12 of 55 of Pt."], "caution": "Some of these results are doubtful; see the notes after them.", "values": {"sites": {"Ba": {"Vzz_1e21_V_per_m2": 2.82, "asymmetry": 0.0, "isotope": "137Ba", "quadrupole_coupling_size_MHz": 16.1, "highest_NQR_line_MHz": 8.06}, "Pd": {"Vzz_1e21_V_per_m2": -1.42, "asymmetry": 0.0, "isotope": "105Pd", "quadrupole_coupling_size_MHz": 22.6, "highest_NQR_line_MHz": 6.79}, "Bi": {"Vzz_1e21_V_per_m2": 37.7, "asymmetry": 0.6, "Vzz_axis": "at 64° to its shortest bond (to Pd)", "isotope": "209Bi", "quadrupole_coupling_size_MHz": 385, "highest_NQR_line_MHz": 62.2}}}, "structure": {"cell": {"a": 7.237, "c": 6.314}, "sites": [["Ba", "2d", "1/3", "2/3", 0.213], ["Pd", "1a", 0, 0, 0], ["Bi", "6i", 0.174, 0.826, 0.7095]], "relaxed_in": "r²SCAN+rVV10", "starting_structure": "a calculated one from the Alexandria database"}, "ground_state": {"method": "r²SCAN+rVV10", "program": "our DFT code", "energy_above_hull_meV_per_atom": 78, "magnetic_order": "none"}, "notes_on_the_results": {"notes": ["By Löwdin's projections, Bi's p orbital along the axis of Vzz holds 0.98 electrons, and the two across it 1.12 each on average. These counts move charge from anions to cations, so they compare only between sites with like neighbours, and to about 0.03 electron. In our tests an imbalance of under 0.2 electron followed the gradient poorly.", "At Ba and Pd, a coarser mesh of k-points may change the gradient by up to a quarter, or by 0.04 × 10²¹ V/m² where it is small."]}, "run_times": {"this_property": ["Our DFT code, r²SCAN+rVV10 single point with electric field gradients, 2 runs (9 atoms, 800 eV cutoff): 47 s (750 k-points) and 80 s (1,440 k-points) on 16 vCPUs (AMD EPYC).", "Our DFT code, r²SCAN+rVV10 single point (9 atoms, 384 k-points): 15 s on 16 vCPUs (AMD EPYC).", "Together these used 38 vCPU-minutes."]}}